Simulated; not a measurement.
{"formula": "WMoS4", "space_group": "P-3m1", "property": "point defect", "of": {"defect": "S on Mo's site"}, "method": {"name": "r²SCAN+rVV10 supercell at one k-point, searched from several starting structures in PBEsol, corrected for its size, and set against HSE06's band edges", "program": "VASP 6.6.1, with our DFT code for the band edges and the permittivity, and pydefect 0.10.1 for the correction", "known_error": "This sort of defect wasn't checked systematically, but donors' levels deeper than 0.1 eV were 0.4 eV from measured ones on average, and anion vacancies' 0.6 eV; formation energies were 0.5 eV off for Schottky and Frenkel pairs, nearly all in halides, and a like calculation of neutral oxygen vacancies was 0.8 eV off."}, "notes": ["Charges from +2 to −2 were calculated, in a supercell of 108 atoms whose images lie 9.5 Å apart. There, at one mean-value k-point, away from Γ, VASP relaxed 16 defect structures with PBEsol, and then, with r²SCAN+rVV10, the best at each charge that the defect held. A relaxation stops, often at its first step in the second functional, once it is predicted to gain under 4 meV more in the first or 8 meV in the second, and that gain is counted. One that runs out of steps may have up to 50 meV left. The size correction (after Kumagai and Oba) uses a static permittivity of 5.6 to 14.0 by axis.", "Only the nearest neighbours are listed, so longer bonds may be left out."], "caution": "Some of these results are doubtful; see the notes after them.", "structure": {"cell": {"a": 3.172, "c": 24.925}, "sites": [["W", "2d", "1/3", "2/3", 0.1253], ["Mo", "2d", "1/3", "2/3", 0.6247], ["S", "2d", "1/3", "2/3", 0.3128], ["S", "2d", "1/3", "2/3", 0.4377], ["S", "2d", "1/3", "2/3", 0.8121], ["S", "2d", "1/3", "2/3", 0.9374]], "relaxed_in": "r²SCAN+rVV10", "starting_structure": "a calculated one from the Alexandria database"}, "values": {"host_band_gap_eV": 1.35, "stable_charges": [0, -1, -2], "further_charges_may_be_stable": true, "transition_levels": [{"charges": "0/-1", "above_valence_band_eV": 0.7, "below_conduction_band_eV": 0.65}, {"charges": "-1/-2", "above_valence_band_eV": 0.97, "below_conduction_band_eV": 0.38}], "formation_energy_with_fermi_level_at_valence_band_top_eV": {"0": 3.44, "-1": 4.14, "-2": 5.1}, "formation_energy_with_fermi_level_in_mid_gap_eV": 3.44, "growth_for_these_energies": {"favours_the_defect": "most", "chemical_potentials_from_elements_at_0_K_eV": {"S": 0.0, "Mo": -2.97}, "in_equilibrium_with": ["elemental S", "solid WS₂ from the Materials Project"]}, "opposite_growth": {"chemical_potentials_from_elements_at_0_K_eV": {"S": -1.38, "Mo": -0.23}, "in_equilibrium_with": ["elemental W", "solid MoS₂ from the Materials Project"], "adds_to_formation_energy_eV": 4.12}, "unpaired_electrons": {"0": 0, "-1": 1, "-2": 0}, "capture_of_a_carrier": {"charge_before": -1, "captures": "hole", "zero_phonon_line_eV": 0.7, "relaxation_energy_eV": 0.03, "mean_phonon_energy_meV": null, "huang_rhys_factor": null, "classical_barrier_to_nonradiative_capture_eV": null, "emission_peak_if_radiative_eV": 0.66, "emission_width_at_300_K_eV": 0.1}}, "ground_state": {"method": "r²SCAN+rVV10", "program": "our DFT code", "energy_above_hull_meV_per_atom": 0, "magnetic_order": "none"}, "notes_on_the_results": {"notes": ["Aligned by the mean electrostatic potential, HSE06's valence-band top lies 0.25 eV below r²SCAN+rVV10's, and its conduction-band bottom 0.09 eV above r²SCAN+rVV10's, whose gap is 1.01 eV with the supercell's settings. These values leave out spin–orbit coupling, which narrows the ground state's gap by 0.02 eV. Unless it is said below, a deep level stays put while those edges move, so its depth changes by that edge's shift.", "At a charge of 0, it has 4 S at 2.27 to 2.30 Å and 2 Mo at 2.60 Å, where Mo had 6 S at 2.40 Å (of which 2 S are now 3.04 Å away), and lies 0.7 Å off the site. At a charge of −1, with one unpaired electron and 71% of the atoms' spin on two Mo, it has 4 S at 2.30 Å and 2 Mo at 2.60 Å, where Mo had 6 S at 2.40 Å (of which 2 S are now 3.05 Å away), and lies 0.7 Å off the site. At a charge of −2, it has 4 S at 2.29 to 2.32 Å and 2 Mo at 2.61 Å, where Mo had 6 S at 2.40 Å (of which 2 S are now 3.06 Å away), and lies 0.7 Å off the site.", "At a charge of −1 the defect can capture a hole from the valence-band top, which frees 0.70 eV. The atoms then move, by 0.5 amu^½ Å in mass-weighted distance, and give 0.03 eV to phonons, so the emission peaks at 0.66 eV. They relax too little within the cell for the phonons' energy to be told from noise, but by a classical estimate the band is 0.10 eV wide at half its height at 300 K. As it came, that energy is 45 meV, for a Huang–Rhys factor of 0.7, which is only for information. The two states' parabolas cross 3.4 eV up, which is the classical barrier to capture without light. Any error in HSE06's gap passes into these energies. With so little relaxation the barrier can't be told from noise either. In our tests in GaN, this method's emission peaks were 0.15 to 0.9 eV too low.", "By a count of its electrons it could be a donor, but no run at a positive charge gave a state that is counted. r²SCAN's valence band lies above HSE06's, and may cover a donor level. So any level near that band may be wrong, and a positive charge may be stable.", "The remaining notes are on the crystal's structure and ground state.", "The crystal's relaxation moved far from the starting structure.", "At its size, the gap in r²SCAN+rVV10 is typically 20 to 40% too narrow, by our tests, and can be under half the real one."]}, "run_times": {"this_property": ["Our DFT code, r²SCAN single point, 2 runs (12 atoms): 4 s (49 k-points) and 21 s (225 k-points) on 4 vCPUs.", "Our DFT code, r²SCAN single point with band energies (12 atoms, 144 k-points, bands at 122 k-points): 8 s on 16 vCPUs (AMD EPYC).", "Our DFT code, r²SCAN single point with band energies, 3 runs (12 atoms, 144 k-points): from 6 s (bands at 21 k-points) to 20 s (bands at 17 k-points) on 4 vCPUs, summing to 34 s.", "Our DFT code, HSE06 single point with band energies (12 atoms, 144 k-points, bands at 1 k-point): 1.9 min on 16 vCPUs (AMD EPYC).", "Our DFT code, HSE06 single point (12 atoms, 144 k-points): 61 s on 16 vCPUs (AMD EPYC).", "Our DFT code, r²SCAN DFPT Γ-point phonons, permittivity and Born charges with their ground state (12 atoms, 144 k-points, further k-points of its own for the field's response): 44 s on 16 vCPUs (AMD EPYC).", "pydefect, finite-size charge corrections, 13 runs: 2 to 5 s each on 4 vCPUs, summing to 38 s.", "Its runs, timed or not, include those on the perfect crystal, and any on an element, but not those behind its hull of competing phases."]}}